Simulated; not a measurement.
{"formula": "SiC", "space_group": "P6_3mc", "property": "band gap under pressure", "method": {"name": "r²SCAN, from cells of slightly less and more volume with the shape and atoms relaxed, at 0 K", "program": "dft", "known_error": "In our tests of r²SCAN on nine mostly stiff crystals without moments, the gap's dE/d ln V was on average 1.0 eV from the measured one and its dE/dP 7 meV per GPa, though a soft crystal's error per GPa can be many times that."}, "notes": ["The remaining notes are on the crystal's structure and ground state.", "The gap in r²SCAN is typically 20 to 30% too narrow, by our tests."], "caution": "Some of these results are doubtful; see the notes after them.", "structure": {"cell": {"a": 3.079, "c": 20.137}, "sites": [["Si", "2a", 0, 0, 0], ["Si", "2b", "1/3", "2/3", 0.1249], ["Si", "2b", "1/3", "2/3", 0.3751], ["Si", "2b", "1/3", "2/3", 0.75], ["C", "2a", 0, 0, 0.0938], ["C", "2b", "1/3", "2/3", 0.2186], ["C", "2b", "1/3", "2/3", 0.4688], ["C", "2b", "1/3", "2/3", 0.844]], "relaxed_in": "r²SCAN", "starting_structure": "a measured one from the Crystallography Open Database"}, "values": {"gap_slope_with_pressure_meV_per_GPa": -0.9, "gap_slope_with_log_volume_eV": 0.2, "least_direct_gap_slope_with_log_volume_eV": -0.04, "hydrostatic_bulk_modulus_GPa": 228}, "measured": ["Measured on SiC (β (cubic), F-43m): bulk modulus 224 GPa.", "Measured on SiC (zinc-blende (B3, 3C), F-43m): bulk modulus 221 GPa (powder, 300 K, in situ synchrotron XRD).", "Measured on SiC (cubic, F-43m): bulk modulus 225 GPa.", "Measured on SiC (3C, F-43m): pressure slope of the gap -4 meV/GPa (indirect gap, initial slope at zero pressure, corrected for TO(X) phonon shift, optical absorption).", "Measured on SiC (3C, F-43m): pressure slope of the gap -3.4 meV/GPa (indirect gap, linear coefficient, optical absorption)."], "ground_state": {"method": "r²SCAN", "program": "dft", "energy_above_hull_meV_per_atom": 0, "band_gap_eV": 2.13, "magnetic_order": "none"}, "notes_on_the_results": {"notes": ["With 2% less and more volume (steps of 0.02 in ln V), and the shape and atoms relaxed, the pressure changes by +4.73 and −4.38 GPa, which is a bulk modulus of 228 GPa. Each 1% of volume changes a by 0.33% and c by 0.33%.", "The r²SCAN gap changes by −4 meV when squeezed and by +3 meV when stretched, so dE/d ln V is 0.20 eV and dE/dP is −0.9 meV per GPa.", "The least direct gap changes by 0 meV when squeezed and by −1 meV when stretched, so its dE/d ln V is −0.04 eV and its dE/dP is 0.2 meV per GPa.", "A slope of under 1 eV in the volume is within the method's error, so even its sign is unsure.", "The remaining notes are on the crystal's structure and ground state.", "One structure of this formula that might lie lower, SiC (a second form in space group R3m, with 98 atoms in its primitive cell), went uncalculated, so the energy above the hull may be too low."]}, "run_times": {"this_property": ["r²SCAN relaxation in a fixed cell, 5 runs (16 atoms, 288 k-points): from 6 s (1 step) to 11 s (4 steps) on 16 vCPUs (AMD EPYC), summing to 43 s.", "r²SCAN single point with band energies, 3 runs (16 atoms, 128 k-points, bands at 32 k-points): 9 to 10 s each on 4 vCPUs (AMD EPYC), summing to 28 s.", "Together these used 13 vCPU-minutes."]}}